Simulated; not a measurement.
{"formula": "Cs2SrCeSe4", "space_group": "P2/m", "property": "Bader charges", "method": {"name": "r²SCAN+rVV10, with Bader's analysis of the density", "program": "our DFT code", "known_error": "In our tests on over 100 crystals, our DFT code's and VASP's mean charges of an element differed by 0.01 e in the median, and by about 0.3 e at most, in perchlorates, where our DFT code's match a calculation with all the electrons."}, "notes": ["Sites are numbered by element in the order of the structure's list, and are given only where an element's atoms differ by 0.05 e or more.", "A Bader charge is not an oxidation state: in a salt it's usually smaller, and in an alloy it also counts how the atoms share the space.", "Our own script averages the atoms' charges, and gives any maximum of the density on a bond between two like atoms of a non-metal or metalloid to those atoms.", "The remaining notes are on the crystal's structure and ground state.", "r²SCAN leaves the 4f electron of trivalent Ce at the Fermi level, which can make an insulator a metal. A partly filled 4f shell has several states in r²SCAN, and a calculation can end in one that is up to 0.1 eV per atom above the lowest."], "caution": "The crystal's structure or ground state is in some doubt; see the notes after the results.", "values": {"mean_charges_e": {"Cs": 0.77, "Sr": 1.5, "Ce": 1.88, "Se": -1.23}, "charges_of_unlike_sites_e": {"Se1": -1.26, "Se2": -1.2}, "mean_basin_volumes_Å3": {"Cs": 39.0, "Sr": 19.6, "Ce": 20.2, "Se": 40.2}}, "structure": {"cell": {"a": 7.624, "b": 4.413, "c": 8.661, "beta": 106.98}, "sites": [["Cs", "1a", 0, 0, 0], ["Cs", "1e", 0.5, 0.5, 0], ["Sr", "1f", 0, 0.5, 0.5], ["Ce", "1g", 0.5, 0, 0.5], ["Se", "2m", 0.2562, 0, 0.6918], ["Se", "2n", 0.2894, 0.5, 0.3121]], "relaxed_in": "r²SCAN+rVV10", "starting_structure": "a calculated one from the Alexandria database"}, "ground_state": {"method": "r²SCAN+rVV10", "program": "our DFT code", "energy_above_hull_meV_per_atom": 21, "magnetic_order": "none"}, "notes_on_the_results": {"notes": ["The remaining notes are on the crystal's structure and ground state.", "At its size, the gap in r²SCAN+rVV10 is typically 20 to 40% too narrow, by our tests, and can be under half the real one.", "Its Ce comes out tetravalent, with no moment, which is doubtful in a compound without N, O, F or Cl: in our tests Ce was trivalent in all 30 such compounds that had a gap and a measured structure, though most of their formulas ask for that. So the real crystal, if it exists, may have moments on Ce, and then a narrower gap or none, whatever the method's usual error."]}, "run_times": {"this_property": ["Our DFT code, r²SCAN+rVV10 single point with Bader charges (8 atoms, 140 k-points): 69 s on 4 vCPUs (Intel Xeon)."]}}